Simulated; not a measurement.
{"formula": "Ca3BiN", "space_group": "Pm-3m", "property": "spin–orbit splittings at the band edges", "method": {"name": "r²SCAN with spin–orbit coupling", "program": "dft", "known_error": "In our tests on 11 semiconductors with no atom heavier than tellurium, r²SCAN's split-off energies were typically 5% under the measured ones (in Carrier and Wei, arXiv:cond-mat/0403409), while its gaps are usually too narrow, and its spin splittings have had only one test against measurement (Sakano et al., arXiv:1205.3005)."}, "notes": ["The bands, and so the gap, were made self-consistent with spin–orbit coupling, with no atom moved.", "The crystal has an inversion, which with time reversal keeps every level twofold, so no band's spins are split.", "The remaining notes are on the crystal's structure and ground state.", "The ground state's two gaps alone don't show whether spin–orbit coupling has inverted the bands.", "Without spin–orbit coupling, the gap in r²SCAN of a compound of Pb, Bi or Po can be far wider than the real one, as it is in PbTe and Bi₂Te₃.", "With spin–orbit coupling a gap in r²SCAN is usually too narrow, unless the bands are inverted, so it needn't be nearer the real one than the gap without."], "caution": "Some of these results are doubtful; see the notes after them.", "values": {"r²SCAN_gap_without_the_coupling_eV": 0.73, "r²SCAN_gap_with_the_coupling_eV": 0.39, "valence_top_at": "Γ", "conduction_bottom_at": "Γ", "valence_split_off_energy_eV": 0.87, "valence_spin_splitting_meV": 0, "valence_spin_splitting_coefficient_α_eV_Å": 0, "conduction_spin_splitting_meV": 0, "conduction_spin_splitting_coefficient_α_eV_Å": 0}, "structure": {"cell": {"a": 4.885}, "sites": [["Ca", "3c", 0, 0.5, 0.5], ["Bi", "1a", 0, 0, 0], ["N", "1b", 0.5, 0.5, 0.5]], "relaxed_in": "r²SCAN", "starting_structure": "a measured one from the Crystallography Open Database"}, "ground_state": {"method": "r²SCAN", "program": "dft", "energy_above_hull_meV_per_atom": 0, "magnetic_order": "none"}, "notes_on_the_results": {"notes": ["In so narrow a gap the coupling may have inverted the bands, which this calculation doesn't check.", "Without the coupling, the valence edge at Γ is a threefold level. With it, the edge there is fourfold, counting spins, and a twofold level lies 869 meV lower, which is the split-off energy.", "Without the coupling, the conduction edge isn't a threefold level that lies clear of the other bands, so it gets no split-off energy."]}, "run_times": {"this_property": ["r²SCAN+SOC single point with band energies (5 atoms, 128 k-points, with a search for the band edges): 12 s on 16 vCPUs (AMD EPYC)."]}}